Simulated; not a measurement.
{"series": "Hyperfine couplings: pairs of H in oxygen vacancies in amorphous InGaZnO₄ of low density (4.75 g/cm³)", "what_changes": "the site", "about": "These values are gathered from the members' own records, and the series may have further members that aren't given here. A pair of members is compared in the methods that have both. The methods disagree on it if two put it in opposite orders, each by more than any stated margin, and it's otherwise too close to tell if one is within that margin. Signs are counted likewise. A percentage is null where the mean size is within the margin. Agreement between methods doesn't show that they're right.", "quantities": [{"quantity": "the standard deviation of the whole ESR pattern at charge +1 (with one electron trapped on metals), in mT", "methods_and_checks": ["Plane-wave PAW DFT in VASP 6.6.1, with the potentials In_d, Ga_d_GW, Zn, O and H, at 450 eV, in a periodic amorphous cell of about 72 metal atoms, made self-consistent at the one k-point (¼, ¼, ¼). Each run begins with a rough one in PBEsol, which in a charged cell gives a BRMIX warning, as it starts from neutral atoms. Every run is a single point at a structure that r²SCAN relaxed in our DFT code, in a cell that a learned potential had quenched. A defect's structure is a minimum from a search about one site. It needn't be the lowest there, nor its charge the stable one. The cell has one defect for about 100 O, and a uniform background cancels any charge. Its O are matched to the perfect film's by the least movement, which also names any vacant site, and a distance from the defect is from the nearest of that site and its H. r²SCAN and LAK are meta-GGAs, and HSE06 is a screened hybrid. A hyperfine coupling, as ESR or ENDOR sees it, is between the cell's one unpaired electron and a nucleus, with the atoms at rest, scalar relativity and no spin–orbit coupling. It has an isotropic (Fermi contact) part and a dipolar one, and its principal values include both. The core's polarisation is included for O, and left out for the metals. The nuclear g-factors are 5.586 for ¹H, −0.758 for ¹⁷O, 1.231 for ¹¹⁵In, 1.344 for ⁶⁹Ga and 0.350 for ⁶⁷Zn, from PySCF's table. An atom's spin is that within its own sphere, so the atoms' spins add up to less than one, and H's small sphere holds only about 37% of a neutral H atom's. The spread is the share of the atoms over which the spin lies, by the participation ratio of their spins' sizes. The pattern's standard deviation is that in field of all the ESR lines together, resolved splittings included, from the couplings of all the cell's In, Ga and H, taken as those isotopes, over all directions, at a g of 2 and in a much greater field. It isn't one line's width, and where one nucleus gives most of it, ESR may see separate lines. In, Ga and Zn count as bonded to O within 2.65, 2.35 and 2.5 Å, and to H within 2.45, 2.2 and 2.25, and H to O within 1.3. Such a form is almost never the stable one, and many sites have none. Of about 2,100, 99% lay over the mean of the two neighbouring charges in HSE06, and a neutral H atom by 1.7 to 3.2 eV. In eight small radicals in r²SCAN, each element's largest principal values were on average within 3% of those of PySCF with all electrons. In another, whose spin lies in a p orbital of O, r²SCAN's isotropic part there was 50% too large, and HSE06's 4%. At a Zn with spin in its d shell, the core's term that is left out can exceed the isotropic coupling. In six defects' cells in r²SCAN, four k-points moved the largest isotropic coupling by at most 3%, though in three the gap closed, so a larger cell, which wasn't tried, might not hold the electron so. LAK's and HSE06's values are at r²SCAN's structure, and would differ at their own. No second code has repeated a film. Against the largest principal values at ten nuclei, of interstitial Zn in ZnSe, H in CaF₂, muonium in MgO and the radicals ZnH, GaO and InO, HSE06's median miss was 5%, with eight within 30%, which passes our bars of 15% and three quarters. r²SCAN's was 5%, and LAK's 6%. But the only Ga and In among them, in GaO and InO, were 46 and 68% too small in HSE06, 30 and 44% in r²SCAN, and 10 and 12% in LAK. We found no measured coupling of a vacancy, or in a film."], "members": [{"member": "cell 2, site 135", "note": "Its form relaxes to another structure in HSE06.", "r²SCAN": 118.4, "LAK": 121.1, "HSE06": 121.3}, {"member": "cell 6, site 102", "r²SCAN": 77.2, "LAK": 72.6, "HSE06": 75.2}], "agreement": {"margin": 1.0, "all methods": {"on_each_member's_sign": {"agree": 2, "disagree": 0}, "on_each_pair's_order": {"agree": 1, "disagree": 0}}, "LAK against r²SCAN": {"on_each_member's_sign": {"agree": 2, "disagree": 0}, "on_each_pair's_order": {"agree": 1, "disagree": 0}, "mean_difference": -0.95, "mean_absolute_difference_as_percent_of_the_mean_size": 3.7, "mean_absolute_difference_in_changes_between_members_as_percent_of_their_mean_size": 17.7}, "HSE06 against r²SCAN": {"on_each_member's_sign": {"agree": 2, "disagree": 0}, "on_each_pair's_order": {"agree": 1, "disagree": 0}, "mean_difference": 0.45, "mean_absolute_difference_as_percent_of_the_mean_size": 2.5, "mean_absolute_difference_in_changes_between_members_as_percent_of_their_mean_size": 11.9}}}, {"quantity": "⁶⁹Ga's isotropic coupling at the metal with the most spin at charge +1 (with one electron trapped on metals), in MHz", "methods_and_checks": ["Plane-wave PAW DFT in VASP 6.6.1, with the potentials In_d, Ga_d_GW, Zn, O and H, at 450 eV, in a periodic amorphous cell of about 72 metal atoms, made self-consistent at the one k-point (¼, ¼, ¼). Each run begins with a rough one in PBEsol, which in a charged cell gives a BRMIX warning, as it starts from neutral atoms. Every run is a single point at a structure that r²SCAN relaxed in our DFT code, in a cell that a learned potential had quenched. A defect's structure is a minimum from a search about one site. It needn't be the lowest there, nor its charge the stable one. The cell has one defect for about 100 O, and a uniform background cancels any charge. Its O are matched to the perfect film's by the least movement, which also names any vacant site, and a distance from the defect is from the nearest of that site and its H. r²SCAN and LAK are meta-GGAs, and HSE06 is a screened hybrid. A hyperfine coupling, as ESR or ENDOR sees it, is between the cell's one unpaired electron and a nucleus, with the atoms at rest, scalar relativity and no spin–orbit coupling. It has an isotropic (Fermi contact) part and a dipolar one, and its principal values include both. The core's polarisation is included for O, and left out for the metals. The nuclear g-factors are 5.586 for ¹H, −0.758 for ¹⁷O, 1.231 for ¹¹⁵In, 1.344 for ⁶⁹Ga and 0.350 for ⁶⁷Zn, from PySCF's table. An atom's spin is that within its own sphere, so the atoms' spins add up to less than one, and H's small sphere holds only about 37% of a neutral H atom's. The spread is the share of the atoms over which the spin lies, by the participation ratio of their spins' sizes. The pattern's standard deviation is that in field of all the ESR lines together, resolved splittings included, from the couplings of all the cell's In, Ga and H, taken as those isotopes, over all directions, at a g of 2 and in a much greater field. It isn't one line's width, and where one nucleus gives most of it, ESR may see separate lines. In, Ga and Zn count as bonded to O within 2.65, 2.35 and 2.5 Å, and to H within 2.45, 2.2 and 2.25, and H to O within 1.3. Such a form is almost never the stable one, and many sites have none. Of about 2,100, 99% lay over the mean of the two neighbouring charges in HSE06, and a neutral H atom by 1.7 to 3.2 eV. In eight small radicals in r²SCAN, each element's largest principal values were on average within 3% of those of PySCF with all electrons. In another, whose spin lies in a p orbital of O, r²SCAN's isotropic part there was 50% too large, and HSE06's 4%. At a Zn with spin in its d shell, the core's term that is left out can exceed the isotropic coupling. In six defects' cells in r²SCAN, four k-points moved the largest isotropic coupling by at most 3%, though in three the gap closed, so a larger cell, which wasn't tried, might not hold the electron so. LAK's and HSE06's values are at r²SCAN's structure, and would differ at their own. No second code has repeated a film. Against the largest principal values at ten nuclei, of interstitial Zn in ZnSe, H in CaF₂, muonium in MgO and the radicals ZnH, GaO and InO, HSE06's median miss was 5%, with eight within 30%, which passes our bars of 15% and three quarters. r²SCAN's was 5%, and LAK's 6%. But the only Ga and In among them, in GaO and InO, were 46 and 68% too small in HSE06, 30 and 44% in r²SCAN, and 10 and 12% in LAK. We found no measured coupling of a vacancy, or in a film."], "members": [{"member": "cell 2, site 135, Ga 38 (3 O)", "note": "Its form relaxes to another structure in HSE06.", "r²SCAN": 2963.0, "LAK": 3029.0, "HSE06": 3034.0}, {"member": "cell 6, site 102, Ga 34 (3 O and 1 H)", "r²SCAN": 1449.0, "LAK": 1507.0, "HSE06": 1451.0}], "agreement": {"margin": 10.0, "all methods": {"on_each_member's_sign": {"agree": 2, "disagree": 0}, "on_each_pair's_order": {"agree": 1, "disagree": 0}}, "LAK against r²SCAN": {"on_each_member's_sign": {"agree": 2, "disagree": 0}, "on_each_pair's_order": {"agree": 1, "disagree": 0}, "mean_difference": 62.0, "mean_absolute_difference_as_percent_of_the_mean_size": 2.8, "mean_absolute_difference_in_changes_between_members_as_percent_of_their_mean_size": 0.5}, "HSE06 against r²SCAN": {"on_each_member's_sign": {"agree": 2, "disagree": 0}, "on_each_pair's_order": {"agree": 1, "disagree": 0}, "mean_difference": 36.5, "mean_absolute_difference_as_percent_of_the_mean_size": 1.7, "mean_absolute_difference_in_changes_between_members_as_percent_of_their_mean_size": 4.6}}}, {"quantity": "¹H's isotropic coupling at an H that isn't a hydroxyl's at charge +1 (with one electron trapped on metals), in MHz", "methods_and_checks": ["Plane-wave PAW DFT in VASP 6.6.1, with the potentials In_d, Ga_d_GW, Zn, O and H, at 450 eV, in a periodic amorphous cell of about 72 metal atoms, made self-consistent at the one k-point (¼, ¼, ¼). Each run begins with a rough one in PBEsol, which in a charged cell gives a BRMIX warning, as it starts from neutral atoms. Every run is a single point at a structure that r²SCAN relaxed in our DFT code, in a cell that a learned potential had quenched. A defect's structure is a minimum from a search about one site. It needn't be the lowest there, nor its charge the stable one. The cell has one defect for about 100 O, and a uniform background cancels any charge. Its O are matched to the perfect film's by the least movement, which also names any vacant site, and a distance from the defect is from the nearest of that site and its H. r²SCAN and LAK are meta-GGAs, and HSE06 is a screened hybrid. A hyperfine coupling, as ESR or ENDOR sees it, is between the cell's one unpaired electron and a nucleus, with the atoms at rest, scalar relativity and no spin–orbit coupling. It has an isotropic (Fermi contact) part and a dipolar one, and its principal values include both. The core's polarisation is included for O, and left out for the metals. The nuclear g-factors are 5.586 for ¹H, −0.758 for ¹⁷O, 1.231 for ¹¹⁵In, 1.344 for ⁶⁹Ga and 0.350 for ⁶⁷Zn, from PySCF's table. An atom's spin is that within its own sphere, so the atoms' spins add up to less than one, and H's small sphere holds only about 37% of a neutral H atom's. The spread is the share of the atoms over which the spin lies, by the participation ratio of their spins' sizes. The pattern's standard deviation is that in field of all the ESR lines together, resolved splittings included, from the couplings of all the cell's In, Ga and H, taken as those isotopes, over all directions, at a g of 2 and in a much greater field. It isn't one line's width, and where one nucleus gives most of it, ESR may see separate lines. In, Ga and Zn count as bonded to O within 2.65, 2.35 and 2.5 Å, and to H within 2.45, 2.2 and 2.25, and H to O within 1.3. Such a form is almost never the stable one, and many sites have none. Of about 2,100, 99% lay over the mean of the two neighbouring charges in HSE06, and a neutral H atom by 1.7 to 3.2 eV. In eight small radicals in r²SCAN, each element's largest principal values were on average within 3% of those of PySCF with all electrons. In another, whose spin lies in a p orbital of O, r²SCAN's isotropic part there was 50% too large, and HSE06's 4%. At a Zn with spin in its d shell, the core's term that is left out can exceed the isotropic coupling. In six defects' cells in r²SCAN, four k-points moved the largest isotropic coupling by at most 3%, though in three the gap closed, so a larger cell, which wasn't tried, might not hold the electron so. LAK's and HSE06's values are at r²SCAN's structure, and would differ at their own. No second code has repeated a film. Against the largest principal values at ten nuclei, of interstitial Zn in ZnSe, H in CaF₂, muonium in MgO and the radicals ZnH, GaO and InO, HSE06's median miss was 5%, with eight within 30%, which passes our bars of 15% and three quarters. r²SCAN's was 5%, and LAK's 6%. But the only Ga and In among them, in GaO and InO, were 46 and 68% too small in HSE06, 30 and 44% in r²SCAN, and 10 and 12% in LAK. We found no measured coupling of a vacancy, or in a film."], "members": [{"member": "cell 2, site 135, H 167 (no metal)", "note": "Its form relaxes to another structure in HSE06.", "r²SCAN": 4.0, "LAK": 5.0, "HSE06": 3.0}, {"member": "cell 2, site 135, H 168 (no metal)", "note": "Its form relaxes to another structure in HSE06.", "r²SCAN": 3.0, "LAK": 4.0, "HSE06": 3.0}, {"member": "cell 6, site 102, H 167 (In)", "r²SCAN": 261.0, "LAK": 264.0, "HSE06": 263.0}, {"member": "cell 6, site 102, H 168 (Ga)", "r²SCAN": 62.0, "LAK": 55.0, "HSE06": 60.0}], "agreement": {"margin": 10.0, "all methods": {"on_each_member's_sign": {"agree": 2, "disagree": 0, "too_close_to_tell": 2}, "on_each_pair's_order": {"agree": 5, "disagree": 0, "too_close_to_tell": 1}}, "LAK against r²SCAN": {"on_each_member's_sign": {"agree": 2, "disagree": 0, "too_close_to_tell": 2}, "on_each_pair's_order": {"agree": 5, "disagree": 0, "too_close_to_tell": 1}, "mean_difference": -0.5, "mean_absolute_difference_as_percent_of_the_mean_size": 3.6, "mean_absolute_difference_in_changes_between_members_as_percent_of_their_mean_size": 3.6}, "HSE06 against r²SCAN": {"on_each_member's_sign": {"agree": 2, "disagree": 0, "too_close_to_tell": 2}, "on_each_pair's_order": {"agree": 5, "disagree": 0, "too_close_to_tell": 1}, "mean_difference": -0.25, "mean_absolute_difference_as_percent_of_the_mean_size": 1.5, "mean_absolute_difference_in_changes_between_members_as_percent_of_their_mean_size": 1.6}}}, {"quantity": "the standard deviation of the whole ESR pattern at charge +1 (with a neutral H atom or a hole on O), in mT", "methods_and_checks": ["Plane-wave PAW DFT in VASP 6.6.1, with the potentials In_d, Ga_d_GW, Zn, O and H, at 450 eV, in a periodic amorphous cell of about 72 metal atoms, made self-consistent at the one k-point (¼, ¼, ¼). Each run begins with a rough one in PBEsol, which in a charged cell gives a BRMIX warning, as it starts from neutral atoms. Every run is a single point at a structure that r²SCAN relaxed in our DFT code, in a cell that a learned potential had quenched. A defect's structure is a minimum from a search about one site. It needn't be the lowest there, nor its charge the stable one. The cell has one defect for about 100 O, and a uniform background cancels any charge. Its O are matched to the perfect film's by the least movement, which also names any vacant site, and a distance from the defect is from the nearest of that site and its H. r²SCAN and LAK are meta-GGAs, and HSE06 is a screened hybrid. A hyperfine coupling, as ESR or ENDOR sees it, is between the cell's one unpaired electron and a nucleus, with the atoms at rest, scalar relativity and no spin–orbit coupling. It has an isotropic (Fermi contact) part and a dipolar one, and its principal values include both. The core's polarisation is included for O, and left out for the metals. The nuclear g-factors are 5.586 for ¹H, −0.758 for ¹⁷O, 1.231 for ¹¹⁵In, 1.344 for ⁶⁹Ga and 0.350 for ⁶⁷Zn, from PySCF's table. An atom's spin is that within its own sphere, so the atoms' spins add up to less than one, and H's small sphere holds only about 37% of a neutral H atom's. The spread is the share of the atoms over which the spin lies, by the participation ratio of their spins' sizes. The pattern's standard deviation is that in field of all the ESR lines together, resolved splittings included, from the couplings of all the cell's In, Ga and H, taken as those isotopes, over all directions, at a g of 2 and in a much greater field. It isn't one line's width, and where one nucleus gives most of it, ESR may see separate lines. In, Ga and Zn count as bonded to O within 2.65, 2.35 and 2.5 Å, and to H within 2.45, 2.2 and 2.25, and H to O within 1.3. Such a form is almost never the stable one, and many sites have none. Of about 2,100, 99% lay over the mean of the two neighbouring charges in HSE06, and a neutral H atom by 1.7 to 3.2 eV. In eight small radicals in r²SCAN, each element's largest principal values were on average within 3% of those of PySCF with all electrons. In another, whose spin lies in a p orbital of O, r²SCAN's isotropic part there was 50% too large, and HSE06's 4%. At a Zn with spin in its d shell, the core's term that is left out can exceed the isotropic coupling. In six defects' cells in r²SCAN, four k-points moved the largest isotropic coupling by at most 3%, though in three the gap closed, so a larger cell, which wasn't tried, might not hold the electron so. LAK's and HSE06's values are at r²SCAN's structure, and would differ at their own. No second code has repeated a film. Against the largest principal values at ten nuclei, of interstitial Zn in ZnSe, H in CaF₂, muonium in MgO and the radicals ZnH, GaO and InO, HSE06's median miss was 5%, with eight within 30%, which passes our bars of 15% and three quarters. r²SCAN's was 5%, and LAK's 6%. But the only Ga and In among them, in GaO and InO, were 46 and 68% too small in HSE06, 30 and 44% in r²SCAN, and 10 and 12% in LAK. We found no measured coupling of a vacancy, or in a film."], "members": [{"member": "cell 3, site 119", "note": "Its form relaxes to another structure in HSE06.", "r²SCAN": 28.4, "LAK": 26.9, "HSE06": 27.9}, {"member": "cell 5, site 150", "note": "Its form relaxes to another structure in HSE06, and ionises.", "r²SCAN": 30.4, "LAK": 29.0, "HSE06": 29.1}], "agreement": {"margin": 1.0, "all methods": {"on_each_member's_sign": {"agree": 2, "disagree": 0}, "on_each_pair's_order": {"agree": 1, "disagree": 0}}, "LAK against r²SCAN": {"on_each_member's_sign": {"agree": 2, "disagree": 0}, "on_each_pair's_order": {"agree": 1, "disagree": 0}, "mean_difference": -1.45, "mean_absolute_difference_as_percent_of_the_mean_size": 4.9, "mean_absolute_difference_in_changes_between_members_as_percent_of_their_mean_size": 5.0}, "HSE06 against r²SCAN": {"on_each_member's_sign": {"agree": 2, "disagree": 0}, "on_each_pair's_order": {"agree": 1, "disagree": 0}, "mean_difference": -0.9, "mean_absolute_difference_as_percent_of_the_mean_size": 3.1, "mean_absolute_difference_in_changes_between_members_as_percent_of_their_mean_size": 40.0}}}, {"quantity": "¹H's isotropic coupling at an H that isn't a hydroxyl's at charge +1 (with a neutral H atom or a hole on O), in MHz", "methods_and_checks": ["Plane-wave PAW DFT in VASP 6.6.1, with the potentials In_d, Ga_d_GW, Zn, O and H, at 450 eV, in a periodic amorphous cell of about 72 metal atoms, made self-consistent at the one k-point (¼, ¼, ¼). Each run begins with a rough one in PBEsol, which in a charged cell gives a BRMIX warning, as it starts from neutral atoms. Every run is a single point at a structure that r²SCAN relaxed in our DFT code, in a cell that a learned potential had quenched. A defect's structure is a minimum from a search about one site. It needn't be the lowest there, nor its charge the stable one. The cell has one defect for about 100 O, and a uniform background cancels any charge. Its O are matched to the perfect film's by the least movement, which also names any vacant site, and a distance from the defect is from the nearest of that site and its H. r²SCAN and LAK are meta-GGAs, and HSE06 is a screened hybrid. A hyperfine coupling, as ESR or ENDOR sees it, is between the cell's one unpaired electron and a nucleus, with the atoms at rest, scalar relativity and no spin–orbit coupling. It has an isotropic (Fermi contact) part and a dipolar one, and its principal values include both. The core's polarisation is included for O, and left out for the metals. The nuclear g-factors are 5.586 for ¹H, −0.758 for ¹⁷O, 1.231 for ¹¹⁵In, 1.344 for ⁶⁹Ga and 0.350 for ⁶⁷Zn, from PySCF's table. An atom's spin is that within its own sphere, so the atoms' spins add up to less than one, and H's small sphere holds only about 37% of a neutral H atom's. The spread is the share of the atoms over which the spin lies, by the participation ratio of their spins' sizes. The pattern's standard deviation is that in field of all the ESR lines together, resolved splittings included, from the couplings of all the cell's In, Ga and H, taken as those isotopes, over all directions, at a g of 2 and in a much greater field. It isn't one line's width, and where one nucleus gives most of it, ESR may see separate lines. In, Ga and Zn count as bonded to O within 2.65, 2.35 and 2.5 Å, and to H within 2.45, 2.2 and 2.25, and H to O within 1.3. Such a form is almost never the stable one, and many sites have none. Of about 2,100, 99% lay over the mean of the two neighbouring charges in HSE06, and a neutral H atom by 1.7 to 3.2 eV. In eight small radicals in r²SCAN, each element's largest principal values were on average within 3% of those of PySCF with all electrons. In another, whose spin lies in a p orbital of O, r²SCAN's isotropic part there was 50% too large, and HSE06's 4%. At a Zn with spin in its d shell, the core's term that is left out can exceed the isotropic coupling. In six defects' cells in r²SCAN, four k-points moved the largest isotropic coupling by at most 3%, though in three the gap closed, so a larger cell, which wasn't tried, might not hold the electron so. LAK's and HSE06's values are at r²SCAN's structure, and would differ at their own. No second code has repeated a film. Against the largest principal values at ten nuclei, of interstitial Zn in ZnSe, H in CaF₂, muonium in MgO and the radicals ZnH, GaO and InO, HSE06's median miss was 5%, with eight within 30%, which passes our bars of 15% and three quarters. r²SCAN's was 5%, and LAK's 6%. But the only Ga and In among them, in GaO and InO, were 46 and 68% too small in HSE06, 30 and 44% in r²SCAN, and 10 and 12% in LAK. We found no measured coupling of a vacancy, or in a film."], "members": [{"member": "cell 3, site 119, H 167 (InZn2)", "note": "Its form relaxes to another structure in HSE06.", "r²SCAN": 171.0, "LAK": 177.0, "HSE06": 155.0}, {"member": "cell 3, site 119, H 168 (Zn)", "note": "Its form relaxes to another structure in HSE06.", "r²SCAN": 1059.0, "LAK": 1045.0, "HSE06": 1104.0}, {"member": "cell 5, site 150, H 167 (In)", "note": "Its form relaxes to another structure in HSE06, and ionises.", "r²SCAN": 1088.0, "LAK": 1086.0, "HSE06": 1081.0}, {"member": "cell 5, site 150, H 168 (InGa)", "note": "Its form relaxes to another structure in HSE06, and ionises.", "r²SCAN": 21.0, "LAK": 17.0, "HSE06": 21.0}], "agreement": {"margin": 10.0, "all methods": {"on_each_member's_sign": {"agree": 4, "disagree": 0}, "on_each_pair's_order": {"agree": 5, "disagree": 1}}, "LAK against r²SCAN": {"on_each_member's_sign": {"agree": 4, "disagree": 0}, "on_each_pair's_order": {"agree": 6, "disagree": 0}, "mean_difference": -3.5, "mean_absolute_difference_as_percent_of_the_mean_size": 1.1, "mean_absolute_difference_in_changes_between_members_as_percent_of_their_mean_size": 1.5}, "HSE06 against r²SCAN": {"on_each_member's_sign": {"agree": 4, "disagree": 0}, "on_each_pair's_order": {"agree": 5, "disagree": 1}, "mean_difference": 5.5, "mean_absolute_difference_as_percent_of_the_mean_size": 2.9, "mean_absolute_difference_in_changes_between_members_as_percent_of_their_mean_size": 4.6}}}, {"quantity": "⁶⁷Zn's isotropic coupling at the metal with the most spin at charge +1 (with a neutral H atom or a hole on O), in MHz", "methods_and_checks": ["Plane-wave PAW DFT in VASP 6.6.1, with the potentials In_d, Ga_d_GW, Zn, O and H, at 450 eV, in a periodic amorphous cell of about 72 metal atoms, made self-consistent at the one k-point (¼, ¼, ¼). Each run begins with a rough one in PBEsol, which in a charged cell gives a BRMIX warning, as it starts from neutral atoms. Every run is a single point at a structure that r²SCAN relaxed in our DFT code, in a cell that a learned potential had quenched. A defect's structure is a minimum from a search about one site. It needn't be the lowest there, nor its charge the stable one. The cell has one defect for about 100 O, and a uniform background cancels any charge. Its O are matched to the perfect film's by the least movement, which also names any vacant site, and a distance from the defect is from the nearest of that site and its H. r²SCAN and LAK are meta-GGAs, and HSE06 is a screened hybrid. A hyperfine coupling, as ESR or ENDOR sees it, is between the cell's one unpaired electron and a nucleus, with the atoms at rest, scalar relativity and no spin–orbit coupling. It has an isotropic (Fermi contact) part and a dipolar one, and its principal values include both. The core's polarisation is included for O, and left out for the metals. The nuclear g-factors are 5.586 for ¹H, −0.758 for ¹⁷O, 1.231 for ¹¹⁵In, 1.344 for ⁶⁹Ga and 0.350 for ⁶⁷Zn, from PySCF's table. An atom's spin is that within its own sphere, so the atoms' spins add up to less than one, and H's small sphere holds only about 37% of a neutral H atom's. The spread is the share of the atoms over which the spin lies, by the participation ratio of their spins' sizes. The pattern's standard deviation is that in field of all the ESR lines together, resolved splittings included, from the couplings of all the cell's In, Ga and H, taken as those isotopes, over all directions, at a g of 2 and in a much greater field. It isn't one line's width, and where one nucleus gives most of it, ESR may see separate lines. In, Ga and Zn count as bonded to O within 2.65, 2.35 and 2.5 Å, and to H within 2.45, 2.2 and 2.25, and H to O within 1.3. Such a form is almost never the stable one, and many sites have none. Of about 2,100, 99% lay over the mean of the two neighbouring charges in HSE06, and a neutral H atom by 1.7 to 3.2 eV. In eight small radicals in r²SCAN, each element's largest principal values were on average within 3% of those of PySCF with all electrons. In another, whose spin lies in a p orbital of O, r²SCAN's isotropic part there was 50% too large, and HSE06's 4%. At a Zn with spin in its d shell, the core's term that is left out can exceed the isotropic coupling. In six defects' cells in r²SCAN, four k-points moved the largest isotropic coupling by at most 3%, though in three the gap closed, so a larger cell, which wasn't tried, might not hold the electron so. LAK's and HSE06's values are at r²SCAN's structure, and would differ at their own. No second code has repeated a film. Against the largest principal values at ten nuclei, of interstitial Zn in ZnSe, H in CaF₂, muonium in MgO and the radicals ZnH, GaO and InO, HSE06's median miss was 5%, with eight within 30%, which passes our bars of 15% and three quarters. r²SCAN's was 5%, and LAK's 6%. But the only Ga and In among them, in GaO and InO, were 46 and 68% too small in HSE06, 30 and 44% in r²SCAN, and 10 and 12% in LAK. We found no measured coupling of a vacancy, or in a film."], "members": [{"member": "cell 3, site 119, Zn 69 (3 O and 2 H)", "note": "Its form relaxes to another structure in HSE06.", "r²SCAN": -54.0, "LAK": -55.0, "HSE06": -46.0}, {"member": "cell 5, site 150, Zn 58 (4 O)", "note": "Its form relaxes to another structure in HSE06, and ionises.", "r²SCAN": 12.0, "LAK": 12.0, "HSE06": 10.0}], "agreement": {"margin": 10.0, "all methods": {"on_each_member's_sign": {"agree": 1, "disagree": 0, "too_close_to_tell": 1}, "on_each_pair's_order": {"agree": 1, "disagree": 0}}, "LAK against r²SCAN": {"on_each_member's_sign": {"agree": 2, "disagree": 0}, "on_each_pair's_order": {"agree": 1, "disagree": 0}, "mean_difference": -0.5, "mean_absolute_difference_as_percent_of_the_mean_size": 1.5, "mean_absolute_difference_in_changes_between_members_as_percent_of_their_mean_size": 1.5}, "HSE06 against r²SCAN": {"on_each_member's_sign": {"agree": 1, "disagree": 0, "too_close_to_tell": 1}, "on_each_pair's_order": {"agree": 1, "disagree": 0}, "mean_difference": 3.0, "mean_absolute_difference_as_percent_of_the_mean_size": 15.2, "mean_absolute_difference_in_changes_between_members_as_percent_of_their_mean_size": 15.2}}}]}